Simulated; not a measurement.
{"formula": "C12H12Br2CdN2", "space_group": "C2/c", "property": "spin–orbit splittings at the band edges", "method": {"name": "r²SCAN with spin–orbit coupling", "program": "dft", "known_error": "In our tests on 11 semiconductors with no atom heavier than tellurium, r²SCAN's split-off energies were typically 5% under the measured ones (in Carrier and Wei, arXiv:cond-mat/0403409), while its gaps are usually too narrow, and its spin splittings have had only one test against measurement (Sakano et al., arXiv:1205.3005)."}, "notes": ["The bands, and so the gap, were made self-consistent with spin–orbit coupling, with no atom moved.", "The crystal has an inversion, which with time reversal keeps every level twofold, so no band's spins are split.", "Coordinates of k are in the reciprocal axes of the conventional cell.", "The remaining notes are on the crystal's structure and ground state.", "The gap in r²SCAN+rVV10 is typically 20 to 30% too narrow, by our tests."], "structure": {"cell": {"a": 19.199, "b": 9.57, "c": 7.3, "beta": 103.14}, "sites": [["N", "8f", 0.0632, 0.2157, 0.38], ["H", "8f", 0.0484, 0.1334, 0.837], ["H", "8f", 0.146, 0.3256, 0.5443], ["H", "8f", 0.1647, 0.1219, 0.0545], ["H", "8f", 0.2404, 0.0733, 0.8323], ["H", "8f", 0.2425, 0.2755, 0.2885], ["H", "8f", 0.2196, 0.4428, 0.3594], ["Cd", "4e", 0, 0.4162, 0.25], ["C", "8f", 0.0349, 0.0916, 0.3183], ["C", "8f", 0.0709, 0.032, 0.882], ["C", "8f", 0.1271, 0.2214, 0.4991], ["C", "8f", 0.1371, 0.0253, 0.0051], ["C", "8f", 0.1678, 0.1038, 0.5645], ["C", "8f", 0.24, 0.1159, 0.6932], ["Br", "8f", 0.0876, 0.4041, 0.9765]], "relaxed_in": "r²SCAN+rVV10", "starting_structure": "a measured one from the Crystallography Open Database"}, "values": {"r²SCAN_gap_without_the_coupling_eV": 2.81, "r²SCAN_gap_with_the_coupling_eV": 2.77, "valence_top_at": "near k = (0.03, 0.53, −0.25)", "conduction_bottom_at": "zone-boundary point k = (1, 0, 0)", "valence_spin_splitting_meV": 0, "valence_spin_splitting_coefficient_α_eV_Å": 0, "conduction_spin_splitting_meV": 0, "conduction_spin_splitting_coefficient_α_eV_Å": 0}, "ground_state": {"method": "r²SCAN+rVV10", "program": "dft", "energy_above_hull_meV_per_atom": 150, "magnetic_order": "none"}, "notes_on_the_results": {"notes": ["Without the coupling, neither edge is a threefold level that lies clear of the other bands, so no split-off energy is given."]}, "run_times": {"this_property": ["r²SCAN single point, 2 runs (58 atoms): 9 s (16 k-points) and 16 s (60 k-points) on 16 vCPUs (AMD EPYC).", "r²SCAN single point with band energies, 2 runs (58 atoms, 16 k-points): 9 s (bands at 5 k-points) and 22 s (bands at 47 k-points) on 16 vCPUs (AMD EPYC).", "r²SCAN+SOC single point with band energies (58 atoms, 16 k-points, with a search for the band edges over many further k-points): 32 s on 16 vCPUs (AMD EPYC).", "Together these used 23 vCPU-minutes."]}}